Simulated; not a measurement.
{"material": "amorphous SiO₂/largely crystalline HfO₂ with an oxide layer of 75% Lu and 25% Sn", "family": "dipole layers between amorphous silica and largely crystalline hafnia", "design": {"dopant": "Sn", "codopant": "Lu", "share": 75}, "added_cations_1e14_per_cm2": {"Lu": 5.44, "Sn": 1.81}, "method": "Learned potentials made this structure. NEP89 quenched the two films, and PET-MAD relaxed them, and then, with every mass set to 25 u, melted the middle of the stack at 5000 K, held it at 3200 K for 4.5 ps, cooled it to 1400 K in 9 ps and then to 100 K, and relaxed it. r²SCAN at 500 eV (PAW, Γ point, dipole correction) then relaxed it for up to 12 steps, towards 0.12 eV/Å. Atoms tagged 0 stayed where the potentials put them, and those tagged 2 moved as one body. The undoped stacks' and crystalline oxides' values were calculated beforehand in the DFT code, with the same PAW files. A threshold shift is the vacuum step of a blank, which is the same stack with a layer of HfO₂, less this stack's.", "check_against_measurements": "This method missed its check: for six elements, differences between mean shifts were 0.32 V off, where 0.25 was allowed and predicting no change gives 0.44. That supports a large change's direction, and not its size. The other quantities are unchecked. No measured shift was compared for Lu. No measured shift was compared for Sn.", "limits": "There is no silicon channel, gate metal or fixed charge, and the layer was put at the interface by hand. The potentials have no explicit long-range electrostatics. PET-MAD's energies favour large dipoles more than r²SCAN's do, so it probably exaggerates differences between layers. The slab's free faces can set its gap. The melt's height is fixed by an assumed volume for each oxide, which the added thickness mostly repeats.", "note": "This is one small glass. Its step scatters from glass to glass by 0.6 to 1.2 V, depending on the layer, so only the mean of many is a prediction. A state's shares are as the DFT code divides it among the atoms, and another division would give other shares.", "zero_of_the_shifts": "The blank only adds HfO₂ to HfO₂, which should shift nothing, yet its vacuum step lies 0.26 ± 0.05 V from that of the stack with no layer, for an unknown cause. So the zero of these shifts is unsure by about that much, and those from the blank were mostly more negative than the measured ones.", "threshold_shift_of_all_cells_V": {"mean": -0.332, "standard_error": 0.072, "cells": 120, "mean_from_the_stack_with_no_layer": -0.061}, "r2SCAN": {"vacuum_step_hafnia_less_silica_eV": -1.949, "slab_gap_eV": 3.312, "highest_filled_state_shares": {"O": 0.95, "Si": 0.03, "Hf": 0.0, "Lu": 0.03, "Sn": 0.0}, "lowest_empty_state_shares": {"O": 0.58, "Si": 0.02, "Hf": 0.1, "Lu": 0.04, "Sn": 0.26}, "threshold_shift_V": 0.356, "largest_force_left_eV_per_angstrom": 0.186, "dopants": {"Lu": {"effective_coordination_number": 4.66, "oxygen_bond_angstrom": 2.178, "share_of_its_oxygens_on_Si": 0.67, "share_of_its_oxygens_on_Hf": 0.38}, "Sn": {"effective_coordination_number": 4.89, "oxygen_bond_angstrom": 2.001, "share_of_its_oxygens_on_Si": 0.5, "share_of_its_oxygens_on_Hf": 0.5}}, "Si_O_Si_bridges": 39, "oxygens_on_one_Si": 18, "O_O_bonds": 0}, "structure_from_the_learned_potentials": {"cell_angstrom": [10.5, 10.5, 29.0], "elements": "O O O Si O Si O Si O O O Si Si O Si O Si O O Si O O O Si Si O O O Si Si O Si O Si O Si O Si O Si O O Si O Si O O O O Si O O O O O O O O O O Si O Si O Si O O O O O Si O O O O O Hf O Hf Hf Hf Hf O O O O Hf O O Hf O O Hf O O Hf O O Hf O O O Hf O O O O Hf O Hf Hf O O O Hf O Hf O Hf O Hf O O Hf O O O O O O O O O O Hf Hf O Hf O Hf O O Hf O O O Lu Lu Sn O O O O Lu Lu O O O Lu Sn O O O Lu O", "tags": "000101100101110000010110110111000110101010011011010010101100001101010001111121112211212122222212221121112121221222111212111222212112112122122112111111111111111111111", "positions_angstrom": [[5.747, 2.725, 7.568], [1.735, 3.892, 5.6], [0.318, 4.396, 7.746], [6.092, 3.276, 9.02], [6.294, 5.914, 7.428], [6.728, 2.174, 11.519], [1.566, 4.112, 10.236], [0.259, 4.372, 6.119], [9.318, 0.576, 5.338], [7.461, 6.352, 13.137], [5.131, 6.697, 5.333], [0.125, 8.759, 11.794], [0.674, 5.021, 9.192], [8.588, 8.355, 17.241], [8.843, 1.992, 5.998], [10.344, 5.91, 5.716], [7.461, 5.685, 8.53], [9.013, 8.357, 5.978], [1.593, 8.544, 7.702], [7.915, 7.957, 13.064], [6.5, 4.325, 5.378], [5.404, 9.063, 10.048], [10.106, 10.273, 12.081], [5.953, 2.95, 5.979], [1.546, 7.95, 9.197], [6.066, 2.282, 15.313], [3.918, 0.04, 8.565], [9.834, 5.361, 9.958], [5.232, 2.754, 14.003], [4.2, 8.962, 8.953], [9.634, 3.344, 5.508], [9.035, 6.769, 6.18], [1.346, 0.962, 8.37], [1.819, 4.347, 11.83], [4.966, 4.208, 9.681], [6.416, 5.857, 5.799], [0.373, 8.464, 10.206], [2.049, 9.017, 6.22], [6.282, 1.978, 9.986], [10.226, 0.905, 8.401], [0.377, 4.796, 12.655], [4.352, 7.884, 7.671], [3.193, 3.701, 6.328], [1.544, 6.368, 8.987], [5.335, 8.771, 11.663], [0.735, 9.336, 5.362], [2.952, 8.416, 9.861], [4.876, 7.222, 11.829], [9.304, 1.963, 7.567], [9.356, 1.063, 11.463], [8.743, 6.346, 7.753], [9.842, 10.011, 7.674], [1.473, 8.606, 12.643], [4.4, 3.028, 5.415], [6.853, 8.868, 12.279], [3.531, 5.275, 6.809], [7.166, 6.19, 10.093], [9.06, 0.129, 16.019], [7.236, 1.981, 5.663], [2.794, 10.474, 6.327], [9.833, 9.723, 6.074], [7.792, 6.409, 5.225], [9.053, 8.974, 15.837], [7.218, 3.725, 11.713], [3.943, 6.858, 6.435], [9.716, 1.058, 9.906], [7.516, 4.09, 8.848], [9.35, 7.777, 12.261], [2.828, 7.73, 5.622], [3.059, 2.506, 7.45], [2.815, 0.906, 7.68], [7.777, 0.974, 11.778], [6.006, 7.474, 17.48], [2.325, 8.299, 20.176], [9.922, 3.408, 15.43], [8.133, 8.523, 14.574], [0.524, 5.582, 23.345], [5.112, 5.417, 19.157], [6.334, 4.741, 17.64], [0.556, 2.16, 19.273], [2.275, 8.246, 22.24], [7.523, 5.582, 23.345], [7.266, 0.383, 18.67], [5.389, 4.343, 13.561], [7.525, 6.835, 21.761], [7.441, 2.974, 17.796], [9.274, 8.246, 22.243], [5.781, 2.944, 20.153], [7.522, 4.111, 21.957], [5.771, 2.995, 22.247], [0.523, 9.361, 21.957], [9.272, 4.434, 23.772], [7.525, 0.33, 23.351], [7.522, 1.584, 21.769], [9.21, 8.24, 20.067], [0.524, 0.329, 23.351], [5.778, 9.683, 23.772], [2.274, 4.432, 23.775], [0.757, 5.59, 19.857], [2.668, 5.472, 19.745], [7.526, 9.363, 21.954], [5.801, 8.064, 20.046], [7.547, 7.661, 18.855], [5.084, 5.122, 16.204], [5.768, 1.627, 23.723], [1.182, 9.362, 17.626], [2.272, 6.875, 23.713], [0.512, 8.988, 19.492], [5.773, 6.877, 23.715], [4.022, 5.582, 23.343], [9.515, 4.77, 16.8], [4.02, 4.109, 21.955], [9.272, 9.681, 23.775], [9.275, 1.625, 23.723], [1.425, 7.564, 16.625], [0.581, 7.008, 18.589], [4.658, 8.326, 16.305], [2.271, 1.622, 23.726], [0.8, 0.306, 16.152], [5.771, 4.436, 23.769], [4.003, 3.75, 19.586], [8.0, 5.761, 18.49], [3.315, 7.66, 17.737], [2.271, 2.992, 22.25], [0.523, 6.834, 21.76], [4.024, 6.835, 21.76], [2.276, 9.68, 23.77], [4.18, 9.561, 12.545], [9.276, 6.875, 23.717], [9.277, 2.778, 20.12], [3.749, 2.203, 14.432], [0.523, 1.582, 21.768], [0.153, 4.21, 18.51], [7.698, 5.208, 15.972], [9.272, 2.994, 22.249], [4.06, 7.176, 19.544], [4.02, 1.583, 21.768], [5.776, 8.246, 22.241], [1.397, 1.72, 17.418], [4.026, 0.329, 23.35], [4.028, 9.362, 21.957], [5.329, 7.524, 14.58], [7.486, 1.988, 19.654], [0.524, 4.109, 21.958], [5.518, 1.948, 12.603], [2.021, 2.861, 12.555], [3.156, 7.422, 13.127], [3.939, 1.487, 16.43], [6.229, 5.772, 14.728], [9.728, 2.486, 12.132], [0.247, 6.038, 16.118], [10.408, 0.344, 19.369], [2.69, 10.446, 15.481], [7.174, 0.993, 16.659], [2.751, 0.583, 13.396], [2.213, 2.894, 20.112], [4.393, 3.021, 17.853], [0.823, 1.163, 14.295], [5.472, 5.266, 11.331], [0.296, 2.987, 13.709], [5.288, 10.275, 16.501], [0.129, 8.76, 15.465], [2.97, 5.425, 12.172], [8.797, 5.185, 11.612], [2.848, 7.621, 15.25]]}, "structure_after_r2SCAN": {"cell_angstrom": [10.5, 10.5, 29.0], "elements": "O O O Si O Si O Si O O O Si Si O Si O Si O O Si O O O Si Si O O O Si Si O Si O Si O Si O Si O Si O O Si O Si O O O O Si O O O O O O O O O O Si O Si O Si O O O O O Si O O O O O Hf O Hf Hf Hf Hf O O O O Hf O O Hf O O Hf O O Hf O O Hf O O O Hf O O O O Hf O Hf Hf O O O Hf O Hf O Hf O Hf O O Hf O O O O O O O O O O Hf Hf O Hf O Hf O O Hf O O O Lu Lu Sn O O O O Lu Lu O O O Lu Sn O O O Lu O", "tags": "000101100101110000010110110111000110101010011011010010101100001101010001111121112211212122222212221121112121221222111212111222212112112122122112111111111111111111111", "positions_angstrom": [[5.747, 2.725, 7.568], [1.735, 3.892, 5.6], [0.318, 4.396, 7.746], [6.115, 3.251, 9.022], [6.294, 5.914, 7.428], [6.766, 2.157, 11.501], [1.67, 4.03, 10.123], [0.259, 4.372, 6.119], [9.318, 0.576, 5.338], [7.662, 6.308, 13.002], [5.131, 6.697, 5.333], [0.169, 8.716, 11.649], [0.715, 4.991, 9.183], [8.929, 8.213, 16.909], [8.843, 1.992, 5.998], [10.344, 5.91, 5.716], [7.461, 5.685, 8.53], [9.013, 8.357, 5.978], [1.593, 8.544, 7.702], [8.123, 7.9, 12.866], [6.5, 4.325, 5.378], [5.517, 9.05, 9.924], [10.049, 10.159, 12.067], [5.953, 2.95, 5.979], [1.593, 7.951, 9.177], [6.616, 2.456, 15.106], [3.918, 0.04, 8.565], [9.886, 5.259, 9.996], [5.519, 2.897, 14.025], [4.239, 8.966, 8.923], [9.634, 3.344, 5.508], [9.035, 6.769, 6.18], [1.346, 0.962, 8.37], [2.071, 4.262, 11.678], [4.987, 4.134, 9.731], [6.416, 5.857, 5.799], [0.389, 8.578, 10.051], [2.049, 9.017, 6.22], [6.33, 1.932, 9.973], [10.226, 0.905, 8.401], [0.672, 4.636, 12.597], [4.352, 7.884, 7.671], [3.193, 3.701, 6.328], [1.563, 6.363, 9.047], [5.559, 8.763, 11.529], [0.735, 9.336, 5.362], [3.012, 8.391, 9.858], [5.07, 7.248, 11.793], [9.304, 1.963, 7.567], [9.386, 1.002, 11.48], [8.743, 6.346, 7.753], [9.842, 10.011, 7.674], [1.52, 8.483, 12.432], [4.4, 3.028, 5.415], [7.092, 8.841, 12.081], [3.531, 5.275, 6.809], [7.161, 6.22, 10.047], [9.542, 0.03, 15.782], [7.236, 1.981, 5.663], [2.794, 10.474, 6.327], [9.833, 9.723, 6.074], [7.792, 6.409, 5.225], [9.463, 8.887, 15.559], [7.32, 3.67, 11.697], [3.943, 6.858, 6.435], [9.729, 1.062, 9.919], [7.516, 4.09, 8.848], [9.506, 7.607, 12.039], [2.828, 7.73, 5.622], [3.059, 2.506, 7.45], [2.815, 0.906, 7.68], [7.81, 0.979, 11.836], [6.172, 7.722, 17.498], [2.918, 8.163, 19.885], [10.368, 3.135, 15.361], [8.519, 8.54, 14.297], [1.129, 5.387, 23.073], [5.738, 5.312, 18.935], [6.803, 4.444, 17.386], [1.137, 1.999, 19.054], [2.88, 8.051, 21.969], [8.128, 5.388, 23.073], [7.794, 0.228, 18.353], [5.569, 4.458, 13.528], [8.13, 6.64, 21.49], [8.131, 2.81, 17.547], [9.878, 8.051, 21.972], [6.402, 2.8, 19.885], [8.127, 3.916, 21.686], [6.376, 2.8, 21.975], [1.128, 9.166, 21.686], [9.877, 4.24, 23.501], [8.13, 0.135, 23.079], [8.126, 1.389, 21.498], [9.742, 8.095, 19.773], [1.129, 0.134, 23.08], [6.383, 9.488, 23.501], [2.878, 4.237, 23.503], [1.366, 5.417, 19.585], [3.272, 5.368, 19.399], [8.131, 9.168, 21.682], [6.403, 7.937, 19.884], [8.015, 7.588, 18.6], [5.501, 5.202, 16.168], [6.373, 1.432, 23.452], [1.636, 9.171, 17.342], [2.877, 6.68, 23.441], [1.079, 8.811, 19.228], [6.378, 6.682, 23.443], [4.627, 5.387, 23.071], [9.904, 4.587, 16.633], [4.625, 3.914, 21.683], [9.876, 9.486, 23.504], [9.88, 1.43, 23.452], [1.836, 7.354, 16.332], [1.077, 6.827, 18.34], [4.938, 8.471, 16.067], [2.876, 1.427, 23.454], [1.279, 0.108, 15.895], [6.376, 4.242, 23.497], [4.608, 3.708, 19.42], [8.389, 5.665, 18.146], [3.672, 7.508, 17.399], [2.876, 2.797, 21.978], [1.128, 6.639, 21.488], [4.629, 6.64, 21.488], [2.881, 9.485, 23.499], [4.445, 9.61, 12.389], [9.881, 6.68, 23.445], [9.86, 2.579, 19.869], [4.077, 2.374, 14.607], [1.128, 1.387, 21.496], [0.688, 4.04, 18.28], [8.11, 4.998, 15.679], [9.876, 2.799, 21.977], [4.699, 7.106, 19.101], [4.625, 1.388, 21.496], [6.381, 8.051, 21.969], [2.022, 1.505, 17.195], [4.631, 0.134, 23.079], [4.633, 9.167, 21.685], [5.945, 7.672, 14.604], [8.073, 1.782, 19.391], [1.128, 3.914, 21.686], [5.516, 2.003, 12.598], [2.383, 2.79, 12.392], [3.216, 7.408, 12.819], [4.176, 1.43, 16.493], [6.571, 5.819, 14.661], [9.857, 2.386, 12.195], [0.628, 5.831, 15.88], [10.995, 0.185, 19.108], [3.211, 10.287, 15.281], [7.622, 0.95, 16.36], [3.38, 0.796, 13.237], [2.825, 2.761, 19.831], [5.078, 2.977, 17.669], [1.349, 1.015, 14.065], [5.631, 5.279, 11.29], [0.666, 2.812, 13.603], [5.676, 10.394, 16.332], [0.535, 8.603, 15.221], [3.184, 5.384, 11.96], [9.04, 4.982, 11.738], [3.235, 7.51, 14.923]]}, "run_times": ["melt and quench of 2 cells with the learned potential PET-MAD, 64 runs (165 atoms): 3,863 to 7,156 s each on 4 vCPUs (AMD EPYC).", "r²SCAN relaxation, 128 runs (165 atoms): 141 to 1,082 s each on 16 vCPUs (AMD EPYC, Intel Xeon).", "HSE06 single point, 4 runs (165 atoms): 471 to 678 s each on 16 vCPUs (AMD EPYC)."]}